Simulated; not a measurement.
{"film": "amorphous In–Ga–Zn oxide (In:Ga:Zn = 2:1:1)", "defect": "an oxygen vacancy", "method": "Plane-wave PAW DFT in VASP 6.6.1, with the potentials In_d, Ga_d_GW, Zn, O and H, at 450 eV, in a periodic amorphous cell of about 72 metal atoms, made self-consistent at the one k-point (¼, ¼, ¼). Each run begins with a rough one in PBEsol, which in a charged cell gives a BRMIX warning, as it starts from neutral atoms. Every run is a single point at a structure that r²SCAN relaxed in our DFT code, in a cell that a learned potential had quenched. A defect's structure is a minimum from a search about one site. It needn't be the lowest there, nor its charge the stable one. The cell has one defect for about 100 O, and a uniform background cancels any charge. Its O are matched to the perfect film's by the least movement, which also names any vacant site, and a distance from the defect is from the nearest of that site and its H. r²SCAN and LAK are meta-GGAs, and HSE06 is a screened hybrid. A quadrupole coupling, as NMR sees it, is C_Q = eQV_zz/h, where V_zz is the largest principal value in size of the electric field gradient at the nucleus, with the atoms at rest and no spin. η is that tensor's asymmetry, from 0 to 1, and near 1 the sign of C_Q means little. Q is 2.85783 for ²H, −25.58 for ¹⁷O, 772 for ¹¹⁵In, 107 for ⁷¹Ga and 122 for ⁶⁷Zn, in mb (Pyykkö, Mol. Phys. 116, 1328, 2018), the last good to 8%. The cores are frozen, so their polarisation is left out. The atoms described are any H, any hydroxyl's O, the nearest metal to any H on metal and, where electrons are trapped, the nearby metal or pair of metals whose spheres gain most s electrons in r²SCAN. Beside an H, those must also match the metals that hold the electrons in our DFT code. If that leaves no O or no metal, the most changed one is added, which is that within 4 Å whose 1s level the defect moves most, up or down. In, Ga and Zn count as bonded to O within 2.65, 2.35 and 2.5 Å, and to H within 2.45, 2.2 and 2.25, and H to O within 1.3.", "film's_making": "The film is modelled by 8 cubic, periodic and stoichiometric cells of 171 atoms, with no surface and no hydrogen of their own. A learned potential cooled each from a melt, at 10 K/ps from 1,900 to 700 K, at no pressure. r²SCAN relaxed the cells to zero pressure, though a cube keeps a shear stress of about 1 GPa, and aged them: it put a vacancy (neutral, and +2) or a proton at each O, or a hydride beside each metal atom, relaxed, undid that and relaxed again, and kept any form that was over 0.04 eV lower with no O–O or metal–metal bond. A wider search can still find lower ones. A sputtered or ALD film isn't made so, and its structure may differ.", "known_errors": "Against PySCF's r²SCAN with all electrons in 11 small molecules, the gradients at In, Ga and Zn were on average 10 to 12% too small with the usual potentials, and 2 to 4% with semicore ones, which free the next s and p shells. With either they were about 4% too small at O, and 3% too large at H. In four cells of amorphous InGaZnO₄, semicore potentials raised In's by 10%, Ga's by 9% and Zn's by 4%. No value here is corrected for that. In five defects' cells with the usual potentials, a cutoff of 600 eV or four k-points moved an element's in r²SCAN by under 1% on average. No larger cell was tried, and no second code has repeated a film.", "lab_check": "Against seven measured couplings of Zn, Ga and O in crystalline oxides and hydroxides, r²SCAN's median miss was 20%, which misses our bar of 15%, LAK's 20% and HSE06's 18%. r²SCAN's were 20 to 26% too small at three Ga, 43% at the one Zn, and up to 17% too large at three O. With semicore potentials, which we tried afterwards, its median miss was 18%. We found none at In or H, or in a film.", "series": "Quadrupole couplings: oxygen vacancies in amorphous In–Ga–Zn oxide (In:Ga:Zn = 2:1:1)", "cell": {"name": "cell 5, site 77", "atoms_with_no_defect": "In36 Ga18 Zn18 O99", "side_Å": 13.19, "film's_density_g/cm³": 6.1}, "charge": "0", "metals_about_the_vacant_site_in_the_perfect_film": "In2Zn2", "atoms_within_4_Å_of_the_defect_or_described_below,_by_their_numbers_in_this_cell,_xyz_in_Å": "the vacant site: 0.00 0.00 0.00; Zn 68: 0.71 -1.18 0.80; In 13: -1.82 -0.46 -0.39; In 24: -0.10 1.41 1.69; Zn 60: 0.47 0.79 -2.25; O 93: -1.42 0.66 -2.19; O 151: 1.66 0.22 2.28; O 143: -1.14 2.59 0.22; O 124: 1.55 -2.49 -0.26; O 119: 1.47 2.23 -1.64; O 158: -1.64 0.29 2.70; O 96: 0.09 -2.05 2.53; O 130: -2.34 -2.32 0.52; O 74: 1.58 2.88 1.01; O 111: 1.68 -0.46 -3.00; O 83: -3.34 1.00 0.10; O 84: 3.47 -0.28 -0.28; In 25: 3.05 1.73 -0.15; Zn 57: -1.91 -1.79 2.42; In 10: -2.64 2.41 -1.40; In 3: 0.34 3.83 -0.71; In 5: 3.01 -1.90 -1.68; Ga 48: 1.14 -0.96 3.66", "nuclei": [{"nucleus": "¹⁷O of atom 93", "is": "the most changed O within 4 Å", "neighbours_(and_how_many_O_each_metal_has)": "Zn at 1.89 Å (3 O), Zn at 1.99 Å (4 O), In at 2.16 Å (4 O), In at 2.28 Å (6 O)", "from_the_defect_Å": 2.69, "in_the_perfect_film": "Zn at 1.95 Å (4 O), Zn at 1.97 Å (4 O), In at 2.13 Å (6 O), In at 2.21 Å (6 O)", "moved_from_there_Å": 0.09, "in_the_perfect_film_in_r²SCAN": {"C_Q_MHz": 0.94, "η": 0.47}, "C_Q_MHz": {"r²SCAN": 2.06, "LAK": 1.89, "HSE06": 2.1}, "η": {"r²SCAN": 0.48, "LAK": 0.59, "HSE06": 0.53}}, {"nucleus": "¹¹⁵In of atom 13", "is": "a metal with a share of the trapped electrons", "neighbours": "O at 2.13, 2.16, 2.17 and 2.39 Å; nearest metal Zn at 2.88 Å", "from_the_defect_Å": 1.91, "in_the_perfect_film": "O at 2.10, 2.13, 2.17, 2.22, 2.27 and 2.37 Å; nearest metal Zn at 2.99 Å", "moved_from_there_Å": 0.38, "s_electrons_gained_in_r²SCAN": 0.11, "in_the_perfect_film_in_r²SCAN": {"C_Q_MHz": -225, "η": 0.63}, "C_Q_MHz": {"r²SCAN": 279, "LAK": 280, "HSE06": 294}, "η": {"r²SCAN": 0.32, "LAK": 0.27, "HSE06": 0.29}}, {"nucleus": "⁶⁷Zn of atom 68", "is": "a metal with a share of the trapped electrons", "neighbours": "O at 1.88, 2.04 and 2.25 Å; nearest metal In at 2.86 Å", "from_the_defect_Å": 1.59, "in_the_perfect_film": "O at 1.88, 1.99, 2.06, 2.23 and 2.27 Å; nearest metal Ga at 2.85 Å", "moved_from_there_Å": 0.67, "s_electrons_gained_in_r²SCAN": 0.07, "in_the_perfect_film_in_r²SCAN": {"C_Q_MHz": -25.0, "η": 0.23}, "C_Q_MHz": {"r²SCAN": 24.0, "LAK": 25.0, "HSE06": 24.8}, "η": {"r²SCAN": 0.96, "LAK": 0.89, "HSE06": 0.96}}], "other_atoms_within_4_Å": {"columns": "the atom (and its neighbours), its distance from the defect in Å, C_Q in MHz in the perfect film in r²SCAN, the same here in r²SCAN, LAK and HSE06, and η here in r²SCAN", "rows": ["In 24 (5 O, was 6 O) 2.20 -135 -126 -123 -131 0.55", "Zn 60 (3 O, was 4 O) 2.43 17.3 56.5 57.4 56.7 0.14", "O 151 (InGaZn2) 2.83 1.90 2.96 2.69 3.14 0.80", "O 143 (In4) 2.84 1.71 2.01 1.90 2.06 0.83", "O 124 (InGaZn) 2.94 3.66 4.84 4.44 5.09 0.39", "O 119 (In3Zn) 3.13 1.60 1.53 1.47 1.53 0.13", "O 158 (In2Zn2) 3.18 1.62 -1.79 -1.66 -1.90 0.81", "O 96 (InGaZn2) 3.26 1.24 -1.42 -1.35 -1.49 0.36", "O 130 (In2Zn2) 3.34 0.90 1.49 1.40 1.48 0.85", "O 74 (In3Ga) 3.44 -3.43 -3.53 -3.37 -3.64 0.21", "O 111 (In2GaZn) 3.47 -3.98 -3.59 -3.46 -3.67 0.48", "O 83 (In3) 3.49 3.79 4.26 4.07 4.44 0.27", "O 84 (In2Zn, was In2Zn2) 3.50 -4.35 -5.39 -5.05 -5.65 0.86", "In 25 (5 O) 3.51 -156 -183 -181 -196 0.61", "Zn 57 (5 O, was 4 O) 3.57 12.7 13.8 14.0 14.0 0.87", "In 10 (6 O) 3.84 -85 -104 -102 -109 0.68", "In 3 (6 O) 3.91 -242 227 227 -240 1.00", "In 5 (6 O) 3.93 209 170 169 179 0.79", "Ga 48 (4 O) 3.95 -18.2 17.6 17.6 18.1 0.94"]}, "run_times": ["r²SCAN ground state, with core levels and field gradients, in VASP, 2 runs (170 to 171 atoms): 663 to 950 s each on 16 vCPUs (AMD EPYC, Intel Xeon).", "LAK ground state, with core levels and field gradients, in VASP (170 atoms): 805 s on 16 vCPUs (Intel Xeon).", "HSE06 ground state, with core levels and field gradients, in VASP (170 atoms): 3,027 s on 16 vCPUs (Intel Xeon)."]}